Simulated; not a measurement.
{"formula": "Ba7TeSe5", "space_group": "Cmcm", "property": "surface energy and work function", "of": {"face": "(0 1 0)", "terminations": ["2 Ba, with 2 Se at 0.70 Å beneath it as cut", "2 Ba, with 2 Ba at 0.62 Å and Te at 1.04 Å beneath it as cut"]}, "method": {"name": "r²SCAN+rVV10 on a slab", "program": "dft", "known_error": "In our r²SCAN tests on four faces of Fe and Ni, work functions were 0.25 to 1.0 eV too low, and Fe's mean surface energy matched measurement; other magnets' are untested."}, "notes": ["The slab was started in the crystal's magnetic order, and no other was tried at the face.", "The surface stress is rough: in our test on one face of a metal, it went from 0.8 to 1.9 N/m with the mesh and the thickness.", "The cut breaks 10.8 Ba–Se (3.24 to 3.30 Å) and 1.5 Ba–Te (3.52 Å) bonds per nm², besides 1.5 Ba–Te (4.38 Å) contacts, for the two new faces together.", "The slab's two sides differ, so its energy and stress are their means, and any pair of numbers is in the order of the terminations.", "The slab is bare and stoichiometric. A learned potential (PET-OMat) chose its cut and starting positions, from which r²SCAN+rVV10 relaxed it, with its middle held. A reconstruction may have been missed, and no other thickness was tried.", "The values leave out spin–orbit coupling.", "The remaining notes are on the crystal's structure and ground state.", "r²SCAN+rVV10 can give a metal moments that are too large, or that the real one lacks, and can choose the wrong order."], "caution": "Some of these results are doubtful; see the notes after them.", "values": {"mean_surface_energy_J_per_m2": 0.8, "work_function_eV": [3.57, 2.8], "mean_tensile_surface_stress_averaged_over_directions_N_per_m": -0.4, "outer_atoms_move_out_from_slab_middle_A": [{"Ba": 0.0}, {"Ba": -0.04}]}, "structure": {"cell": {"a": 4.688, "b": 15.395, "c": 27.68}, "sites": [["Ba", "4c", 0, 0.4659, 0.25], ["Ba", "8f", 0, 0.0897, 0.6051], ["Ba", "8f", 0, 0.1771, 0.1753], ["Ba", "8f", 0, 0.3632, 0.5347], ["Te", "4c", 0, 0.7955, 0.25], ["Se", "4a", 0, 0, 0], ["Se", "8f", 0, 0.273, 0.0734], ["Se", "8f", 0, 0.456, 0.6424]], "relaxed_in": "r²SCAN+rVV10", "starting_structure": "a calculated one from the Alexandria database", "slab": {"atoms": 52, "thickness_A": 15.4, "surface_cell": {"a": 4.69, "b": 27.68, "gamma": 90.0}}}, "ground_state": {"method": "r²SCAN+rVV10", "program": "dft", "energy_above_hull_meV_per_atom": 38, "magnetic_order": "ferromagnetic", "kind_of_order_is_decided_in_this_method": false}, "notes_on_the_results": {"notes": ["Relaxing moves Te atoms by up to 1.2 Å, so the values are of a face that has rearranged, and may no longer end as it was cut.", "Another cut of this face gives 0.8 J/m², as the mean of its two sides.", "Another cut of this face gives 0.84 J/m².", "The remaining notes are on the crystal's structure and ground state.", "The magnetic order is undecided, since a rougher run with opposed spins, which are slight within the atomic spheres, ended near or below parallel spins and wasn't followed up."]}, "run_times": {"this_property": ["The learned potential PET-OMat, first guess at the structure, which DFT may not use (26 atoms): 8 s on 4 vCPUs (Intel Xeon).", "The learned potential PET-OMat, screening and relaxations of candidate slabs, 3 runs (at most 96 atoms): from 63 s (1 face) to 5.3 min (13 faces) on 16 vCPUs, summing to 7.6 min.", "r²SCAN+rVV10 relaxation in a fixed cell, 4 runs (spin-polarised, cell with vacuum): from 2.6 min (26 atoms, 64 k-points, 5 steps) to 7.4 min (52 atoms, 24 k-points, 5 steps) on 16 vCPUs, summing to 21 min.", "r²SCAN+rVV10 relaxation in a fixed cell, 2 runs (spin-polarised, cell with vacuum): 9.4 min (78 atoms, 8 k-points, 5 steps) and 13 min (52 atoms, 16 k-points, 6 steps) on 32 vCPUs (Intel Xeon).", "r²SCAN+rVV10 single point, 10 runs (spin-polarised): from 83 s (26 atoms, 252 k-points) to 9.0 min (52 atoms, 24 k-points, cell with vacuum) on 16 vCPUs, summing to 45 min.", "Together these used 31 vCPU-hours.", "These runs were for 6 cuts of its faces together."]}}